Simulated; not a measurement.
{"fragment": "Hf(CH3O)(MeCp)2(CH3)", "formula": "HfC14H20O", "abbreviations": {"MeCp": "methylcyclopentadienyl, C6H7"}, "face": "HfSi(210)", "about": "Part of a network of reactions for the thermal atomic layer deposition of HfSi on itself. The slab was cut from the crystal at rev-vdW-DF2's lattice (a = 6.878, b = 3.778, c = 5.234 Å), and is 6.0 Å thick, with its lowest 42% of atoms held and Si outermost. In rev-vdW-DF2 it had the lowest surface energy of 39 endings of 9 low-index faces that aren't polar, each in its smallest cell, at chemical potentials midway between those of the film's equilibria with its two neighbouring solids. In rev-vdW-DF2's tests of this slab with Cl, CO and an adatom, a finer k-mesh than the energies' moved an energy of adsorption by up to 0.004 eV (0.2%), a wider cell (where the site was the same) by 0.009 eV (0.5%), and more held layers by 0.07 eV (4.1%), where the percentages are of those energies' mean size.", "method": "Plane-wave PAW DFT. rev-vdW-DF2 made the structures and vibrations, from starts that learned potentials proposed, and r²SCAN+rVV10, optB88-vdW and RPBE are single points on those structures. optB88-vdW is close kin to rev-vdW-DF2, so their agreement shows little, and RPBE has no dispersion, so it binds large fragments too weakly. A star marks what is adsorbed. Each fragment is alone in its cell on a clean face, where a film that grows is crowded and rough. Energies are electronic, with no zero-point energy unless they say so. The slab is Hf48Si48, with its lowest 40 atoms held, in a cell of 2.14 nm² by 25 Å, with a dipole correction. Its k-mesh is 2×2 shifted for structures and 2×2 shifted for energies, which are extrapolated from a Gaussian smearing of 0.2 eV. Each energy had a search for lower electronic states. rev-vdW-DF2's also tested for a magnet, and the other methods have spin only where it found one. Free molecules and solids were relaxed in rev-vdW-DF2 too, in cells and meshes of their own, and each method has one cutoff for them and the slab. Atoms count as bonded within 1.22 times the sum of their covalent radii plus 0.1 Å, and hollows of different stacking aren't told apart. Wavenumbers are with the slab held still, so by the reduced mass the stretch of a bond to one of its atoms is too low, by up to about half where that atom is much the lighter.", "search": "The learned potential PET-MAD relaxed 112 starts, which were made by bringing the free molecule down onto the face, so a form that lies behind a barrier isn't among them. It then tried 96 changes to the lowest. Another learned potential relaxed 144 more starts. DFT relaxed 5 of the proposed structures. Its state came from none of those searches' starts, but from a second search or a saddle's descent.", "known_errors": ["Against 9 binding energies of H, O and small molecules on Ru, Rh and Ir, derived from measurements, the mean absolute error was 0.33 eV (29% of the mean size) in rev-vdW-DF2, 0.49 (43%) in r²SCAN+rVV10, 0.33 (29%) in optB88-vdW and 0.29 (25%) in RPBE. In rev-vdW-DF2, all of them were too strong. RPBE's error is mostly that of NH₃ and two alkanes, which it binds too weakly or not at all. In rev-vdW-DF2, 7 differences between them of over 0.2 eV (0.61 on average) were 25% off, and 100% had the right sign. So rev-vdW-DF2 missed our pass mark (0.2 eV and 25%, with differences under 50% off and 85% right in sign). Trends between faces are barely tested. No measured case had a halogen, a precursor or a large ligand, or was on Mo or a compound.", "In all 26 whole reactions that were checked against tabulated enthalpies (of metal halides, carbonyls and RuO₄), all four methods put the way from the gaseous precursor to the film too far uphill, by a mean 1.6 to 1.9 eV a molecule (47% to 57% of the mean size). Their spread doesn't show this error, and how it's shared among the steps is unknown.", "A random 75 early fragments were searched again, about three times as hard and from another seed. In rev-vdW-DF2 that found a state over 0.1 eV lower (3% of a mean formation energy) in 6 of them, by at most 0.8 eV. The larger ones among them had had about 50 to 65 starts on PET-MAD, where later ones have 112."], "adsorption_energy_eV": {"reaction": "Hf(CH3O)(MeCp)2(CH3)(g) → Hf(CH3O)(MeCp)2(CH3)*", "rev-vdW-DF2": -1.9, "r²SCAN+rVV10": -2.08, "optB88-vdW": -2.05, "RPBE": 0.29, "range": "2.37 eV, 150% of their mean size (0.18 eV without RPBE)", "signs": "differ, but only by RPBE's"}, "formation_energy_eV": {"reaction": "Hf(solid) + 14 CH4(g) + H2O(g) → Hf(CH3O)(MeCp)2(CH3)* + 19 H2(g)", "rev-vdW-DF2": 9.38, "r²SCAN+rVV10": 10.71, "optB88-vdW": 8.98, "RPBE": 13.97, "range": "4.99 eV, 46% of their mean size (1.73 eV without RPBE)", "signs": "agree"}, "desorption": {"about": "Whole, by detailed balance with an ideal gas, assuming that every collision sticks with no barrier, on 15 sites a nm². It may react sooner. The adsorbate's atoms vibrate harmonically on a rigid slab, with imaginary modes and those under 50 cm⁻¹ raised to that, which understates the entropy of what is loosely bound.", "°C": [200, 300, 400], "rev-vdW-DF2_zero_point_change_on_adsorbing_eV": 0.08, "free_energy_of_adsorption_at_10_Pa_eV": {"rev-vdW-DF2": [-0.15, 0.2, 0.55], "r²SCAN+rVV10": [-0.33, 0.02, 0.37], "optB88-vdW": [-0.3, 0.05, 0.4]}, "log10_rate_constant_per_s": {"rev-vdW-DF2": [2.0, 5.3, 7.7], "r²SCAN+rVV10": [0.1, 3.8, 6.3], "optB88-vdW": [0.4, 4.1, 6.6], "range": [1.9, 1.5, 1.4]}, "unbound_at_this_structure_or_too_weakly_bound_for_a_rate_in": ["RPBE"]}, "in_rev-vdW-DF2": {"bonded": "Hf to 1 Hf and 1 Si; C to 1 Hf; H to 1 Hf (×2); O to 1 Hf", "bonds_to_the_slab_Å": {"Hf1–Si(s)": [2.99], "Hf1–Hf(s)": [3.79], "C2–Hf(s)": [2.67], "H4–Hf(s)": [2.29], "H5–Hf(s)": [2.23], "O36–Hf(s)": [2.11]}, "own_bonds_Å": {"Hf1–C2": 2.37, "Hf1–C10": 2.61, "C6–C10": 1.5, "Hf1–C11": 2.52, "C10–C11": 1.42, "Hf1–C13": 2.47, "C11–C13": 1.43, "Hf1–C15": 2.52, "C13–C15": 1.42, "Hf1–C17": 2.57, "C10–C17": 1.42, "C15–C17": 1.41, "Hf1–C23": 2.65, "C19–C23": 1.49, "Hf1–C24": 2.53, "C23–C24": 1.41, "Hf1–C26": 2.47, "C24–C26": 1.43, "Hf1–C28": 2.53, "C26–C28": 1.41, "Hf1–C30": 2.58, "C23–C30": 1.43, "C28–C30": 1.42, "Hf1–O36": 2.29, "C32–O36": 1.44}, "bader_charge_e": -0.22, "bader_charges_e": {"Hf1": 2.04, "C2": -0.44, "C6": 0.04, "C10": -0.09, "C11": -0.15, "C13": -0.17, "C15": -0.14, "C17": -0.15, "C19": 0.03, "C23": -0.08, "C24": -0.17, "C26": -0.17, "C28": -0.11, "C30": -0.2, "C32": 0.47, "O36": -1.2}, "work_function_eV": {"clean": 4.4, "with_it": 3.62}, "d_band_centre_of_the_bonded_atoms_when_clean_eV": 1.36, "largest_move_of_a_slab_atom_Å": 0.27, "wavenumbers_cm-1": "36 41 46 55 67 75 87 121 144 150 166 175 188 203 220 234 240 251 263 278 283 284 296 310 326 327 335 352 405 444 503 570 590 596 600 607 632 635 782 789 797 805 829 837 843 844 855 884 918 929 930 965 966 975 1007 1013 1020 1030 1037 1041 1051 1062 1068 1127 1142 1218 1223 1228 1242 1347 1355 1362 1368 1380 1389 1399 1404 1407 1414 1422 1432 1437 1444 1448 1450 1476 1487 1489 2717 2809 2906 2930 2941 2957 2972 2976 2992 2993 3019 3022 3052 3082 3099 3118 3132 3143 3157 3159", "poses_and_their_eV_above_it_on_the_structures_mesh": [["Hf to 1 Hf and 1 Si; C to 1 Hf; H to 1 Hf (×2); O to 1 Hf", 0.0], ["Hf to 1 Hf and 1 Si; C to 1 Hf; H to 1 Hf (×2); O to 1 Hf", 0.16], ["O to 1 Hf", 0.35], ["O to 1 Hf", 0.39], ["O to 1 Hf", 0.42]], "structure_Å": "Hf1 0.00 0.00 2.88; C2 1.00 2.04 2.21; H3 1.27 2.72 3.04; H4 1.96 1.86 1.66; H5 0.24 2.59 1.62; C6 3.19 1.37 4.27; H7 4.06 1.08 4.88; H8 2.63 2.13 4.83; H9 3.57 1.83 3.35; C10 2.36 0.15 3.99; C11 1.46 -0.48 4.88; H12 1.19 -0.12 5.87; C13 1.04 -1.72 4.31; H14 0.40 -2.45 4.79; C15 1.70 -1.85 3.06; H16 1.60 -2.68 2.36; C17 2.48 -0.70 2.85; H18 3.08 -0.48 1.97; C19 -3.62 -0.97 3.35; H20 -3.58 -1.37 2.33; H21 -3.61 -1.81 4.06; H22 -4.60 -0.46 3.44; C23 -2.54 0.02 3.63; C24 -1.69 0.05 4.76; H25 -1.66 -0.70 5.55; C26 -0.97 1.29 4.75; H27 -0.30 1.65 5.52; C28 -1.37 2.01 3.60; H29 -1.05 3.01 3.32; C30 -2.28 1.20 2.87; H31 -2.80 1.49 1.96; C32 -1.31 -2.99 2.70; H33 -2.18 -3.52 2.28; H34 -1.53 -2.73 3.74; H35 -0.44 -3.67 2.67; O36 -1.04 -1.81 1.93; Hf(s) -1.33 -1.83 -0.16; Si(s) 0.45 0.12 -0.07; Hf(s) 1.30 2.75 -0.34"}, "run_times": ["a search for a fragment's poses with the learned potential PET-MAD (132 atoms): 1,564 s on 16 vCPUs (AMD EPYC).", "relaxations with a learned potential, and not DFT (132 atoms): 45 s on one shared H100.", "rev-vdW-DF2 relaxation of a slab, 6 runs (96 to 132 atoms): 89 to 2,378 s each on 16 vCPUs (AMD EPYC, Intel Xeon).", "rev-vdW-DF2 single point on a slab, with a search for lower electronic states, 3 runs (96 to 132 atoms): 130 to 934 s each on 16 vCPUs (AMD EPYC, Intel Xeon).", "r²SCAN+rVV10 single point on a slab, with a search for lower electronic states, 2 runs (96 to 132 atoms): 327 to 806 s each on 16 vCPUs (Intel Xeon).", "optB88-vdW single point on a slab, with a search for lower electronic states, 2 runs (96 to 132 atoms): 138 to 217 s each on 16 vCPUs (AMD EPYC, Intel Xeon).", "RPBE single point on a slab, with a search for lower electronic states, 2 runs (96 to 132 atoms): 66 to 93 s each on 16 vCPUs (AMD EPYC, Intel Xeon).", "rev-vdW-DF2 force constants of an adsorbate by finite differences in the DFT code, 6 runs (132 atoms): 1,834 to 4,988 s each on 16 vCPUs (AMD EPYC, Intel Xeon)."]}